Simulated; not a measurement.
{"material": "amorphous SiO₂/largely crystalline HfO₂ with an oxide layer of 75% Pr and 25% Sr", "family": "dipole layers between amorphous silica and largely crystalline hafnia", "design": {"dopant": "Sr", "codopant": "Pr", "share": 75}, "added_cations_1e14_per_cm2": {"Pr": 5.44, "Sr": 1.81}, "method": "Learned potentials made this structure. NEP89 quenched the two films, and PET-MAD relaxed them, and then, with every mass set to 25 u, melted the middle of the stack at 5000 K, held it at 3200 K for 4.5 ps, cooled it to 1400 K in 9 ps and then to 100 K, and relaxed it. r²SCAN in our DFT code at 500 eV (PAW, Γ point, dipole correction) then relaxed it for up to 12 steps, towards 0.12 eV/Å. Atoms tagged 0 stayed where the potentials put them, and those tagged 2 moved as one body. The undoped stacks' and crystalline oxides' values were calculated beforehand in our DFT code, with the same PAW files. A threshold shift is the vacuum step of a blank, which is the same stack with a layer of HfO₂, less this stack's. The learned potential is poor for open 4f shells, so it melted La in place of Pr, and only the DFT relaxation tells the two apart. There Pr is trivalent, with its 4f electrons held in the core, so their levels are left out of the gap.", "check_against_measurements": "This method missed its check: for six elements, differences between mean shifts were 0.32 V off, where 0.25 was allowed and predicting no change gives 0.44. That supports a large change's direction, and not its size. The other quantities are unchecked. No measured shift was compared for Pr. Measured with Sr alone, in other stacks: the most negative of five caps of unknown dose (Kirsch et al., Applied Physics Letters, 2008), whose shifts were 0.25 to 0.6 V in size (Sivasubramani et al., VLSI Symposium 2007).", "limits": "There is no silicon channel, gate metal or fixed charge, and the layer was put at the interface by hand. The potentials have no explicit long-range electrostatics. PET-MAD's energies favour large dipoles more than r²SCAN's do, so it probably exaggerates differences between layers. The slab's free faces can set its gap. The melt's height is fixed by an assumed volume for each oxide, which the added thickness mostly repeats.", "note": "This is one small glass. Its step scatters from glass to glass by 0.6 to 1.2 V, depending on the layer, so only the mean of many is a prediction. A state's shares are as our DFT code divides it among the atoms, and another division would give other shares.", "caution": "Some of these results are doubtful; see the notes after them.", "zero_of_the_shifts": "The blank only adds HfO₂ to HfO₂, which should shift nothing, yet its vacuum step lies 0.26 ± 0.05 V from that of the stack with no layer, for an unknown cause. So the zero of these shifts is unsure by about that much, and those from the blank were mostly more negative than the measured ones.", "threshold_shift_of_all_cells_V": {"mean": -0.801, "standard_error": 0.067, "cells": 128, "mean_from_the_stack_with_no_layer": -0.536}, "r2SCAN": {"vacuum_step_hafnia_less_silica_eV": -0.378, "slab_gap_eV": 3.78, "highest_filled_state_shares": {"O": 0.95, "Si": 0.0, "Hf": 0.03, "Pr": 0.01, "Sr": 0.01}, "lowest_empty_state_shares": {"O": 0.55, "Si": 0.04, "Hf": 0.02, "Pr": 0.25, "Sr": 0.15}, "threshold_shift_V": -1.115, "largest_force_left_eV_per_angstrom": 0.12, "dopants": {"Pr": {"effective_coordination_number": 5.55, "oxygen_bond_angstrom": 2.393, "share_of_its_oxygens_on_Si": 0.25, "share_of_its_oxygens_on_Hf": 0.75}, "Sr": {"effective_coordination_number": 5.54, "oxygen_bond_angstrom": 2.491, "share_of_its_oxygens_on_Si": 0.5, "share_of_its_oxygens_on_Hf": 0.5}}, "Si_O_Si_bridges": 45, "oxygens_on_one_Si": 6, "O_O_bonds": 0}, "HSE06_on_that_structure": {"vacuum_step_hafnia_less_silica_eV": -0.468, "slab_gap_eV": 4.642}, "structure_from_the_learned_potentials": {"cell_angstrom": [10.5, 10.5, 29.0], "elements": "O Si Si O O Si Si O O Si O O Si O O O O O Si O O O O O O O O O Si O O Si O O O Si Si O O O Si O O O Si O O Si O O Si Si Si O Si O O O O Si O O Si Si Si O Si Si O O O O Hf Hf O Hf Hf O O O Hf Hf O O O O O O O O O O Hf O O O Hf Hf Hf O O O O O O Hf O Hf O O O O O O O O O Hf Hf Hf O O O Hf O O O Hf O O Hf Hf Hf O O Hf O O Hf O O Hf O Hf O O Pr O Sr O Pr Pr O Pr O Sr Pr Pr O O O O O", "tags": "1000101111101001001100001010101011101111000010000101110001101010001001101211121122121222121222211212211122211212112222212111111212112122221111221111111111111111111", "positions_angstrom": [[10.278, 10.416, 10.023], [2.773, 7.508, 5.981], [5.548, 6.995, 6.785], [3.584, 1.217, 7.726], [2.595, 0.95, 10.017], [3.217, 6.475, 8.491], [0.039, 4.827, 10.406], [2.996, 2.36, 12.064], [4.741, 10.07, 9.718], [4.989, 9.685, 11.306], [8.259, 2.567, 9.067], [2.497, 7.604, 7.58], [2.551, 0.865, 11.637], [8.548, 8.969, 5.823], [0.393, 4.509, 6.559], [2.09, 7.746, 12.256], [6.854, 7.806, 7.297], [10.115, 5.268, 8.922], [4.025, 0.944, 9.225], [3.321, 2.997, 15.121], [9.142, 8.653, 8.393], [6.147, 5.694, 6.023], [2.276, 0.732, 5.593], [8.913, 0.657, 7.36], [1.371, 3.918, 10.639], [10.33, 0.14, 5.216], [1.076, 0.54, 12.245], [8.212, 4.478, 7.267], [10.244, 10.184, 11.66], [4.796, 1.503, 5.443], [9.208, 4.138, 11.032], [2.027, 4.667, 6.513], [2.836, 6.664, 10.052], [10.225, 8.832, 12.468], [5.072, 2.112, 9.678], [0.05, 9.358, 8.813], [5.289, 3.71, 9.468], [3.652, 10.27, 12.115], [6.242, 10.486, 11.984], [3.664, 5.516, 15.033], [6.69, 4.342, 6.724], [7.545, 0.778, 5.099], [4.416, 7.71, 5.829], [2.776, 3.269, 6.103], [7.502, 0.726, 11.333], [5.593, 3.934, 7.866], [2.401, 5.958, 5.545], [9.656, 5.201, 7.375], [9.346, 6.672, 6.764], [8.888, 0.468, 12.106], [8.824, 0.057, 5.828], [2.822, 3.822, 11.391], [1.537, 7.338, 10.814], [0.931, 8.289, 9.68], [1.202, 10.078, 5.921], [2.55, 5.073, 8.001], [4.798, 6.534, 8.145], [0.382, 6.199, 11.199], [4.009, 4.271, 10.342], [6.364, 1.635, 5.856], [6.621, 4.339, 10.173], [6.475, 1.238, 7.439], [7.902, 3.375, 10.438], [3.366, 1.736, 6.21], [7.773, 1.135, 8.422], [0.888, 9.844, 7.511], [2.688, 4.313, 14.458], [8.456, 7.984, 7.089], [6.737, 3.186, 5.611], [1.138, 4.578, 14.792], [7.52, 0.255, 9.755], [1.851, 8.677, 5.327], [6.348, 0.885, 18.343], [4.558, 2.337, 23.475], [8.046, 4.708, 18.154], [1.057, 9.352, 19.682], [4.754, 3.52, 19.637], [2.807, 1.189, 23.899], [0.627, 5.984, 17.805], [4.716, 5.035, 18.218], [2.805, 10.254, 22.371], [6.31, 10.253, 22.37], [9.944, 4.786, 20.274], [4.558, 3.59, 21.893], [10.472, 1.425, 16.428], [6.31, 8.88, 23.84], [9.808, 8.879, 23.851], [8.069, 8.842, 21.888], [9.35, 8.796, 15.424], [2.806, 6.441, 23.9], [9.695, 10.126, 20.256], [4.558, 0.865, 22.084], [9.805, 4.999, 22.376], [8.057, 6.118, 22.08], [6.309, 1.188, 23.898], [2.25, 7.652, 19.29], [1.216, 2.878, 19.919], [4.557, 7.588, 23.472], [6.574, 6.075, 18.382], [1.05, 8.842, 21.888], [8.06, 3.592, 21.891], [10.048, 7.678, 19.816], [4.416, 10.459, 18.307], [6.252, 10.078, 20.134], [1.057, 0.869, 22.082], [2.804, 5.001, 22.378], [4.556, 6.115, 22.085], [8.081, 3.429, 19.702], [6.406, 4.832, 20.215], [6.309, 3.63, 23.846], [1.26, 3.517, 18.039], [8.06, 0.868, 22.079], [2.892, 9.923, 20.348], [4.509, 8.012, 17.747], [1.056, 3.59, 21.896], [2.803, 8.881, 23.839], [6.308, 6.44, 23.898], [8.06, 2.335, 23.473], [6.308, 5.002, 22.375], [9.693, 0.826, 18.222], [4.559, 8.84, 21.888], [9.742, 2.267, 19.757], [2.478, 4.889, 20.242], [10.123, 7.562, 16.943], [6.337, 6.184, 16.382], [1.371, 7.762, 15.782], [9.34, 6.118, 15.71], [8.059, 7.588, 23.471], [6.315, 7.598, 19.733], [9.803, 3.628, 23.849], [8.141, 8.679, 19.695], [0.882, 6.154, 19.797], [1.054, 7.589, 23.472], [3.143, 2.364, 19.736], [9.804, 6.436, 23.9], [9.808, 10.25, 22.373], [9.807, 1.184, 23.901], [1.055, 6.116, 22.084], [4.566, 8.927, 19.675], [6.137, 10.432, 16.358], [8.02, 10.096, 18.262], [4.393, 9.54, 16.374], [2.807, 3.63, 23.851], [1.057, 2.335, 23.478], [8.033, 2.117, 17.9], [2.76, 10.49, 15.84], [2.952, 6.396, 17.146], [5.046, 2.462, 17.763], [5.512, 3.954, 16.001], [1.166, 0.895, 18.998], [0.631, 10.122, 15.024], [10.006, 4.1, 16.622], [8.166, 7.526, 17.905], [2.746, 1.806, 17.314], [4.883, 8.327, 14.873], [0.145, 6.775, 13.732], [4.052, 7.106, 13.141], [7.19, 8.161, 15.698], [2.92, 4.716, 12.772], [7.336, 2.326, 11.515], [5.212, 8.144, 11.557], [6.376, 2.282, 19.919], [0.197, 9.4, 17.774]]}, "structure_after_r2SCAN": {"cell_angstrom": [10.5, 10.5, 29.0], "elements": "O Si Si O O Si Si O O Si O O Si O O O O O Si O O O O O O O O O Si O O Si O O O Si Si O O O Si O O O Si O O Si O O Si Si Si O Si O O O O Si O O Si Si Si O Si Si O O O O Hf Hf O Hf Hf O O O Hf Hf O O O O O O O O O O Hf O O O Hf Hf Hf O O O O O O Hf O Hf O O O O O O O O O Hf Hf Hf O O O Hf O O O Hf O O Hf Hf Hf O O Hf O O Hf O O Hf O Hf O O Pr O Sr O Pr Pr O Pr O Sr Pr Pr O O O O O", "tags": "1000101111101001001100001010101011101111000010000101110001101010001001101211121122121222121222211212211122211212112222212111111212112122221111221111111111111111111", "positions_angstrom": [[10.334, 10.533, 9.903], [2.773, 7.508, 5.981], [5.548, 6.995, 6.785], [3.584, 1.217, 7.726], [2.624, 0.887, 9.991], [3.217, 6.475, 8.491], [0.025, 4.811, 10.401], [2.954, 2.346, 12.012], [4.829, 10.07, 9.664], [5.08, 9.661, 11.249], [8.224, 2.577, 9.062], [2.497, 7.604, 7.58], [2.596, 0.815, 11.61], [8.548, 8.969, 5.823], [0.393, 4.509, 6.559], [2.041, 7.888, 12.182], [6.854, 7.806, 7.297], [10.115, 5.268, 8.922], [4.056, 0.92, 9.214], [3.134, 3.228, 14.895], [9.142, 8.653, 8.393], [6.147, 5.694, 6.023], [2.276, 0.732, 5.593], [8.913, 0.657, 7.36], [1.314, 3.835, 10.55], [10.33, 0.14, 5.216], [1.122, 0.41, 12.201], [8.212, 4.478, 7.267], [10.262, 10.188, 11.506], [4.796, 1.503, 5.443], [9.177, 4.147, 11.024], [2.027, 4.667, 6.513], [2.82, 6.679, 10.048], [10.079, 8.705, 11.939], [5.089, 2.099, 9.675], [0.05, 9.358, 8.813], [5.27, 3.695, 9.459], [3.754, 10.275, 12.052], [6.333, 10.435, 11.983], [3.377, 5.762, 14.844], [6.69, 4.342, 6.724], [7.545, 0.778, 5.099], [4.416, 7.71, 5.829], [2.776, 3.269, 6.103], [7.562, 0.724, 11.341], [5.593, 3.934, 7.866], [2.401, 5.958, 5.545], [9.656, 5.201, 7.375], [9.346, 6.672, 6.764], [8.989, 0.534, 12.08], [8.824, 0.057, 5.828], [2.761, 3.793, 11.307], [1.488, 7.365, 10.783], [0.94, 8.271, 9.593], [1.202, 10.078, 5.921], [2.55, 5.073, 8.001], [4.798, 6.534, 8.145], [0.414, 6.166, 11.18], [3.952, 4.238, 10.26], [6.364, 1.635, 5.856], [6.586, 4.329, 10.193], [6.475, 1.238, 7.439], [7.878, 3.376, 10.441], [3.366, 1.736, 6.21], [7.773, 1.135, 8.422], [0.888, 9.844, 7.511], [2.455, 4.524, 14.268], [8.456, 7.984, 7.089], [6.737, 3.186, 5.611], [0.893, 4.785, 14.501], [7.57, 0.258, 9.76], [1.851, 8.677, 5.327], [6.157, 1.255, 17.936], [4.338, 2.795, 23.067], [7.808, 5.182, 17.781], [0.852, 9.879, 19.253], [4.613, 3.891, 19.252], [2.587, 1.646, 23.491], [0.336, 6.329, 17.55], [4.539, 5.365, 17.817], [2.585, 10.712, 21.964], [6.091, 10.711, 21.962], [9.671, 5.331, 19.904], [4.338, 4.048, 21.485], [10.274, 1.914, 16.047], [6.09, 9.338, 23.432], [9.588, 9.337, 23.443], [7.849, 9.3, 21.481], [9.234, 9.077, 15.019], [2.586, 6.899, 23.492], [9.497, 10.631, 19.852], [4.338, 1.323, 21.676], [9.586, 5.457, 21.968], [7.838, 6.576, 21.672], [6.089, 1.646, 23.49], [1.995, 8.13, 18.908], [1.11, 3.417, 19.457], [4.338, 8.045, 23.064], [6.307, 6.531, 17.945], [0.83, 9.299, 21.481], [7.84, 4.05, 21.484], [9.785, 8.21, 19.236], [4.229, 10.789, 17.887], [6.044, 10.501, 19.725], [0.837, 1.326, 21.675], [2.585, 5.459, 21.97], [4.337, 6.573, 21.678], [7.864, 3.91, 19.305], [6.181, 5.27, 19.822], [6.09, 4.087, 23.438], [1.31, 3.992, 17.554], [7.84, 1.326, 21.672], [2.688, 10.381, 19.942], [4.293, 8.256, 17.43], [0.837, 4.048, 21.488], [2.584, 9.338, 23.432], [6.088, 6.898, 23.491], [7.84, 2.793, 23.066], [6.088, 5.46, 21.967], [9.479, 1.31, 17.823], [4.339, 9.298, 21.481], [9.612, 2.895, 19.166], [2.214, 5.376, 19.795], [9.89, 7.945, 16.692], [6.138, 6.509, 15.93], [1.196, 8.07, 15.625], [9.125, 6.492, 15.462], [7.84, 8.045, 23.063], [6.09, 8.022, 19.381], [9.584, 4.085, 23.442], [7.859, 9.15, 19.296], [0.607, 6.7, 19.495], [0.834, 8.046, 23.065], [2.982, 2.779, 19.41], [9.585, 6.894, 23.493], [9.588, 10.707, 21.966], [9.588, 1.642, 23.493], [0.836, 6.574, 21.677], [4.332, 9.308, 19.286], [5.983, 10.609, 16.011], [7.853, 10.567, 17.894], [4.212, 9.742, 16.008], [2.588, 4.088, 23.443], [0.837, 2.792, 23.07], [7.799, 2.571, 17.446], [2.645, 10.789, 15.498], [2.649, 6.596, 16.968], [4.871, 2.809, 17.389], [5.372, 4.275, 15.642], [0.971, 1.382, 18.598], [0.464, 10.511, 14.882], [9.803, 4.447, 16.371], [7.836, 8.025, 17.473], [2.646, 2.095, 16.986], [4.732, 8.598, 14.477], [0.026, 7.048, 13.616], [3.987, 7.142, 12.951], [7.051, 8.483, 15.227], [2.822, 4.79, 12.599], [7.339, 2.319, 11.531], [5.309, 8.114, 11.416], [6.223, 2.679, 19.529], [0.015, 9.919, 17.309]]}, "notes_on_the_results": {"known_limit": "Where our DFT code holds a lanthanide's 4f shell in the core, it uses pslibrary's PAW files with an added f projector. That projector was set by agreement with VASP, so a repeat in VASP isn't wholly independent. "}, "run_times": ["melt and quench of 2 cells with the learned potential PET-MAD, 64 runs (163 atoms): 2,326 to 5,967 s each on 4 vCPUs (AMD EPYC, Intel Xeon).", "r²SCAN relaxation in our DFT code, 128 runs (163 atoms): 181 to 1,067 s each on 16 vCPUs (AMD EPYC, Intel Xeon).", "HSE06 single point in our DFT code, 4 runs (163 atoms): 485 to 1,467 s each on 16 vCPUs (AMD EPYC, Intel Xeon)."]}